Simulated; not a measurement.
{"formula": "HgZnTe2", "space_group": "P-4m2", "property": "point defect", "of": {"defect": "F on Te's site"}, "method": {"name": "r²SCAN+rVV10 supercell at one k-point, searched from several starting structures in PBEsol, corrected for its size, and set against HSE06's band edges", "program": "VASP 6.6.1, with our DFT code for the band edges and the permittivity, and pydefect 0.10.1 for the correction"}, "notes": ["F₂ is taken as no richer than at 1000 K and 1 bar, and all else is at 0 K.", "Only the nearest neighbours are listed, so longer bonds may be left out.", "The remaining notes are on the crystal's structure and ground state.", "The ground state's two gaps alone don't show whether spin–orbit coupling has inverted the bands.", "Without spin–orbit coupling, a narrow gap in r²SCAN+rVV10 of a compound of Sb, Te, Hg or Tl can be too wide as well as too narrow.", "With spin–orbit coupling a gap in r²SCAN+rVV10 is usually too narrow, unless the bands are inverted, so it needn't be nearer the real one than the gap without."], "caution": "Some of these results are doubtful; see the notes after them.", "structure": {"cell": {"a": 4.439, "c": 6.341}, "sites": [["Hg", "1a", 0, 0, 0], ["Zn", "1c", 0.5, 0.5, 0.5], ["Te", "2g", 0, 0.5, 0.2717]], "relaxed_in": "r²SCAN+rVV10", "starting_structure": "a calculated one from the Materials Project"}, "values": {"host_band_gap_eV": 0.97, "stable_charges": [1, -1], "transition_levels": [{"charges": "+1/-1", "above_valence_band_eV": 0.48, "below_conduction_band_eV": 0.49}], "formation_energy_with_fermi_level_at_valence_band_top_eV": {"+1": 0.93, "-1": 1.9, "-2": 3.46, "-3": 4.27}, "formation_energy_with_fermi_level_in_mid_gap_eV": 1.41, "growth_for_these_energies": {"favours_the_defect": "most", "chemical_potentials_from_elements_at_0_K_eV": {"F": -3.56, "Te": -0.32}, "in_equilibrium_with": ["the phases into which the crystal would decompose, in its place", "elemental Hg", "solid HgTe from the Materials Project", "solid ZnTe from the Materials Project", "solid ZnF₂ from the Materials Project"]}}, "ground_state": {"method": "r²SCAN+rVV10", "program": "our DFT code", "energy_above_hull_meV_per_atom": 11, "magnetic_order": "none"}, "notes_on_the_results": {"notes": ["Charges from +1 to −3 were calculated, in a supercell of 48 atoms whose images lie 11.8 Å apart. There, at one mean-value k-point, away from Γ, VASP relaxed 21 defect structures with PBEsol, and then, with r²SCAN+rVV10, the best at each charge that the defect held. A relaxation stops, often at its first step in the second functional, once it is predicted to gain under 4 meV more in the first or 8 meV in the second, and that gain is counted. One that runs out of steps may have up to 50 meV left. The size correction (after Kumagai and Oba) uses a static permittivity of 14.2 to 17.1 by axis. Across a direct gap of only 0.54 eV that permittivity may be too large, and so the correction too small.", "Aligned by the mean electrostatic potential, HSE06's valence-band top lies 0.22 eV below r²SCAN+rVV10's, and its conduction-band bottom 0.24 eV above r²SCAN+rVV10's, whose gap is 0.51 eV with the supercell's settings. These values leave out spin–orbit coupling, which narrows the ground state's gap by 0.25 eV. Unless it is said below, a deep level stays put while those edges move, so its depth changes by that edge's shift.", "The level (+1/−1) takes more than one electron at once (negative U), and there the charge 0 lies 0.46 eV higher by a hydrogen-like estimate.", "At a charge of +1, it has 2 Zn at 2.00 Å, where Te had 2 Zn at 2.65 Å and 2 Hg at 2.81 Å (of which 2 Hg are now 4.06 to 4.08 Å away), and lies 0.9 Å off the site. At a charge of −1, it has 2 Zn at 2.01 Å, where Te had 2 Zn at 2.65 Å and 2 Hg at 2.81 Å (of which 2 Hg are now 3.12 to 3.17 Å away), and lies 1.3 Å off the site, and 2 Hg atoms have moved 0.8 to 0.9 Å towards the defect's site.", "At a charge of −3 it or the atoms near it can rearrange, but the best such structure that was found misses being stable by 0.43 eV where it comes nearest: it has 2 Zn at 2.03 Å, where Te had 2 Zn at 2.65 Å and 2 Hg at 2.81 Å (of which 2 Hg are now 3.19 Å away), and lies 2.0 Å off the site, and 2 Hg atoms have moved 1.8 to 2.0 Å off their sites.", "These energies put the crystal 11 meV per atom above its competing phases of other formulas, which is within the functional's error, so it is taken as level with them, which narrows the chemical potentials' range or fixes them.", "The remaining notes are on the crystal's structure and ground state.", "Another structure of this formula, one built by analogy in space group I-42d, lies 8 meV per atom below the crystal."], "on_the_method": {"known_error": "Twenty donors' levels were 0.15 eV from measured ones on average, but the seven deeper than 0.1 eV were 0.4 off and the worst 1.4; formation energies were 0.5 eV off for Schottky and Frenkel pairs, nearly all in halides, and a like calculation of neutral oxygen vacancies was 0.8 eV off."}}, "run_times": {"this_property": ["Our DFT code, r²SCAN single point, 2 runs (4 atoms): 7 s (72 k-points) and 8 s (294 k-points) on 4 vCPUs (AMD EPYC).", "Our DFT code, r²SCAN single point with band energies, 2 runs (4 atoms, 245 k-points): 7 s (bands at 3 k-points) and 15 s (bands at 100 k-points) on 4 vCPUs (AMD EPYC).", "Our DFT code, HSE06 single point (4 atoms, 108 k-points): 26 s on 16 vCPUs (Intel Xeon).", "Our DFT code, r²SCAN single point with band energies (4 atoms, 245 k-points, bands at 4 k-points): 8 s on 4 vCPUs (Intel Xeon).", "Our DFT code, r²SCAN DFPT Γ-point phonons, permittivity and Born charges with their ground state (4 atoms, 294 k-points, further k-points of its own for the field's response): 88 s on 16 vCPUs (Intel Xeon).", "pydefect, finite-size charge corrections, 22 runs: 2 to 4 s each on 4 vCPUs, summing to 70 s.", "Its runs, timed or not, include those on the perfect crystal, and any on an element, but not those behind its hull of competing phases."]}}